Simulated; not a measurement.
{"formula": "ScAu2Al", "space_group": "P6_3/mmc", "property": "orbital make-up of the electronic states", "method": {"name": "r²SCAN, with Löwdin's projections of the states", "program": "our DFT code", "known_error": "In our tests on 61 crystals, our DFT code and VASP agreed within 0.05 eV on a centre and 1 point on a share nine times in ten, but another choice of orbitals often changes a share by 10 to 60% of itself, and typically moves a centre by 0.1 eV, or by 0.3 for an early metal's d and 0.7 for a metal's p."}, "notes": ["Our DFT code projects the states on free atoms' orbitals, made orthogonal by Löwdin's method, and our own script averages over energy, so counts and shares are approximate.", "A shell's centre is the mean energy of the middle 80% of its filled states, over all its element's atoms, and its marks are the means around their 10% and 90% points. Its count includes its share of the bonds, so a formally empty shell has one too.", "Energies are from the Fermi level, and states are counted down to −12 eV, or −17 for Sc 3d and Al 3p. A shell may have gaps between its marks, so its centre is a mean and needn't be a level. Weight in a distant band can pull a mark far out, and the centre too.", "Densities of states are of both spins, and are converged to about 5%, except beside narrow peaks and in dips. Those at the Fermi level are averaged over about 0.1 eV, so beside a steep edge they take in its tail.", "The rest of the states lies in shells that aren't named, such as most elements' outer s, or in no orbital, as between the atoms. Most metals' empty p shells aren't projected on, so their neighbours' counts and shares take in part of that weight.", "The d shell of Sc is wide enough to take in part of the neighbours' states, so its weight in the filled states and at the Fermi level can be too high.", "These states are calculated without spin–orbit coupling, which would split Au 5d."], "values": {"filled_shells": {"Sc 3d": {"electrons_per_atom": 1.8, "centre_eV": -2.61, "lower_mark_eV": -6.8, "upper_mark_eV": -0.3}, "Au 5d": {"electrons_per_atom": 9.6, "centre_eV": -5.69, "lower_mark_eV": -7.0, "upper_mark_eV": -4.1}, "Al 3p": {"electrons_per_atom": 2.6, "centre_eV": -3.67, "lower_mark_eV": -7.5, "upper_mark_eV": -0.7}}, "states_at_the_fermi_level_per_eV_per_atom": 0.5, "mean_states_per_eV_per_atom_in_ranges_from_the_fermi_level": {"−1.5 to 0 eV": 0.39, "−0.3 to 0 eV": 0.35, "0 to 0.3 eV": 0.56, "0 to 1.5 eV": 0.42}, "shares_at_the_fermi_level_percent": {"Sc 3d": 47, "Al 3p": 27, "Au 5d": 13, "the rest": 13}, "states_at_the_fermi_level_per_eV_per_atom_of_its_element": {"Sc 3d": 0.94, "Au 5d": 0.13, "Al 3p": 0.54}}, "structure": {"cell": {"a": 4.421, "c": 8.645}, "sites": [["Sc", "2c", "1/3", "2/3", 0.25], ["Au", "4f", "1/3", "2/3", 0.5862], ["Al", "2a", 0, 0, 0]], "relaxed_in": "r²SCAN", "starting_structure": "a calculated one from the Open Quantum Materials Database"}, "ground_state": {"method": "r²SCAN", "program": "our DFT code", "energy_above_hull_meV_per_atom": 9, "magnetic_order": "none"}, "notes_on_the_results": {"notes": ["Within 1.5 eV of the Fermi level the density of states, per eV and atom and averaged over about 0.1 eV, is highest (1.11) at the upper end of that range. Within 1.5 eV of the Fermi level it is lowest (0.18) at −0.40 eV."]}, "run_times": {"this_property": ["Our DFT code, r²SCAN single point with density of states (8 atoms, 324 k-points, 2,312-point k-mesh for the density of states): 29 s on 4 vCPUs (AMD EPYC)."]}}